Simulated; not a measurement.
{"formula": "Sc4Ir2Si", "space_group": "R-3m", "property": "Bader charges", "method": {"name": "r²SCAN, with Bader's analysis of the density", "program": "our DFT code", "known_error": "In our tests on over 100 crystals, our DFT code's and VASP's mean charges of an element differed by 0.01 e in the median, and by about 0.3 e at most, in perchlorates, where our DFT code's match a calculation with all the electrons."}, "notes": ["A Bader charge is not an oxidation state: in a salt it's usually smaller, and in an alloy it also counts how the atoms share the space.", "Our own script averages the atoms' charges, and gives any maximum of the density on a bond between two like atoms of a non-metal or metalloid to those atoms.", "Electrons between the atoms, as in an electride, count as an atom's unless the density has a maximum there.", "The values leave out spin–orbit coupling."], "values": {"mean_charges_e": {"Sc": 1.53, "Ir": -2.5, "Si": -1.14}, "mean_basin_volumes_Å3": {"Sc": 11.2, "Ir": 32.6, "Si": 21.4}}, "structure": {"cell": {"a": 4.533, "c": 22.174}, "sites": [["Sc", "6c", 0, 0, 0.1293], ["Sc", "6c", 0, 0, 0.3821], ["Ir", "6c", 0, 0, 0.2532], ["Si", "3a", 0, 0, 0]], "relaxed_in": "r²SCAN", "starting_structure": "a calculated one from the Alexandria database"}, "ground_state": {"method": "r²SCAN", "program": "our DFT code", "energy_above_hull_meV_per_atom": 100, "magnetic_order": "none"}, "run_times": {"this_property": ["Our DFT code, r²SCAN single point with Bader charges (7 atoms, 864 k-points): 17 s on 4 vCPUs (Intel Xeon)."]}}